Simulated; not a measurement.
{"formula": "Cs2TeI6", "space_group": "Fm-3m", "property": "point defect", "of": {"defect": "Ba on Cs's site"}, "method": {"name": "HSE06 supercell at one k-point, with the atoms held where r²SCAN+rVV10 left them after a search in PBEsol, and corrected for its size", "program": "VASP 6.6.1, with our DFT code for the band gap and the permittivities, and pydefect 0.10.1 for the correction"}, "notes": ["Charges from +1 to −1 were calculated, in a supercell of 54 atoms whose images lie 14.3 Å apart. There, at one mean-value k-point, away from Γ, VASP relaxed twelve defect structures with PBEsol, and then, with r²SCAN+rVV10, the best at each charge that the defect held. A relaxation stops, often at its first step in the second functional, once it is predicted to gain under 4 meV more in the first or 8 meV in the second, and that gain is counted. One that runs out of steps may have up to 50 meV left. The size correction (after Kumagai and Oba) uses a static permittivity of 9.0.", "Only the nearest neighbours are listed, so longer bonds may be left out.", "The remaining notes are on the crystal's structure and ground state.", "The gap of a halide in r²SCAN+rVV10 is typically 25 to 35% too narrow, by our tests.", "With spin–orbit coupling a gap in r²SCAN+rVV10 is usually too narrow, so it needn't be nearer the real one than the gap without."], "caution": "Some of these results are doubtful; see the notes after them.", "structure": {"cell": {"a": 11.683}, "sites": [["Cs", "8c", 0.25, 0.25, 0.25], ["Te", "4a", 0, 0, 0], ["I", "24e", 0.252, 0, 0]], "relaxed_in": "r²SCAN+rVV10", "starting_structure": "a calculated one from the Materials Project"}, "values": {"host_band_gap_eV": 1.77, "stable_charges": [1, 0], "further_charges_may_be_stable": true, "transition_levels": [{"charges": "+1/0", "above_valence_band_eV": null, "below_conduction_band_eV": null}]}, "ground_state": {"method": "r²SCAN+rVV10", "program": "our DFT code", "energy_above_hull_meV_per_atom": 0, "magnetic_order": "none"}, "notes_on_the_results": {"notes": ["VASP then ran HSE06 on four of the defect's structures and on the perfect cell, with the atoms held. Those are the states that were stable in r²SCAN or might become so, and the hybrid hasn't tested any other charge. The valence-band top is the perfect cell's highest level, moved by r²SCAN's step from its k-point to the true top, and the gap of 1.8 eV is HSE06's by our DFT code. These values leave out spin–orbit coupling, which narrows the ground state's gap by 0.23 eV.", "As the Fermi level rises through the gap, the defect's charge goes from +1 to 0. (+1/0) isn't settled: at a charge of 0, the study in r²SCAN, with self-interaction taken out, traps its electron, and the hybrid binds it less than that study does, and by under 0.6 eV if at all, on a structure from that study. It isn't known whether the defect can turn negative.", "Counting from the valence-band top, the study from r²SCAN+rVV10's energies, in the same gap, has (+1/0) at 1.44 eV. That study's energy at a charge of 0 isn't plain r²SCAN's, whose self-interaction tends to spread a carrier. The trapped electron's energy is taken from its orbital, as calculated in the same structure without that carrier.", "At a charge of +1, it has 9 I at 3.74 to 4.48 Å, where Cs had 12 I at 4.13 Å (of which 3 I are now 4.59 to 4.69 Å away), and lies 0.5 Å off the site.", "With self-interaction taken out, the study in r²SCAN traps an electron 0.33 eV from the conduction-band bottom, at a charge of 0. Methods can differ by half an eV or more on such a carrier, even on one structure.", "These further numbers aren't settled. A state at a charge of 0 isn't counted, since a carrier is bound less than in r²SCAN with its self-interaction taken out. If it is counted, then by HSE06's own states, at +1, 0 and −1, (+1/0) lies 0.01 eV inside the conduction band.", "No starting structure put a second electron into the first one's distortion, so a state with two may lie lower than any here, which would deepen its level or add one."], "on_the_method": {"known_error": "Twenty donors' levels were 0.13 eV from measured ones on average, but the eight deeper than 0.1 eV were 0.3 off and the worst 1.2."}}, "run_times": {"this_property": ["Our DFT code, r²SCAN single point, 2 runs (9 atoms): 7 s (3×3×3 k-mesh) and 9 s (5×5×5 k-mesh) on 4 vCPUs (Intel Xeon).", "Our DFT code, r²SCAN single point with band energies, 3 runs (9 atoms, 3×3×3 k-mesh): from 9 s (bands at 15 k-points) to 11 s (bands at 22 k-points) on 4 vCPUs (Intel Xeon), summing to 30 s.", "Our DFT code, HSE06 single point (9 atoms, 4×4×4 k-mesh): 51 s on 16 vCPUs (Intel Xeon).", "Our DFT code, r²SCAN single point with band energies (9 atoms, 4×4×4 k-mesh, bands at 4 k-points): 11 s on 4 vCPUs (Intel Xeon).", "Our DFT code, r²SCAN DFPT Γ-point phonons, permittivity and Born charges with their ground state (9 atoms, 4×4×4 k-mesh, further k-points of its own for the field's response): 54 s on 16 vCPUs (Intel Xeon).", "pydefect, finite-size charge corrections, 22 runs: 2 to 3 s each on 4 vCPUs, summing to 51 s.", "Its runs, timed or not, include those on the perfect crystal, and the semilocal search for the defect's structures."]}}